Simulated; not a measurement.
{"formula": "MgRh6GeAs3", "space_group": "P-6m2", "property": "relaxed structure and formation energy", "method": {"name": "r²SCAN", "program": "dft", "known_error": "On compounds other than oxides and halides in our tests, it missed measured formation enthalpies by 0.06 eV per atom and volumes by 1.6% on average. Its competing phases and elements may have used any of our builds. Put on one zero, their energies agreed within 0.13 meV per atom in nine of ten, but about one magnetic run in fifty ended in another state."}, "notes": ["A learned potential took the relaxation's first steps, and DFT finished it. No distortion of lower symmetry was looked for, except any that an order of spins or orbitals brings, so the crystal may be unstable against one.", "The hull is built from a list of measured and predicted phases of these elements, in the same method. Most of those were relaxed by a learned potential and then loosely by DFT, which in a few left the potential's cell as it was.", "In our tests the cohesive energies of 22 transition metals missed by 0.4 eV per atom on average, and a compound carries its elements' errors in proportion.", "The states at the Fermi level are averaged over about 0.1 eV.", "A label such as Rh1 counts that element's sites, in the structure's order.", "Our list of phases has no other structure of this formula, so none was compared."], "values": {"formation_energy_eV_per_atom": -0.596, "energy_above_hull_meV_per_atom": 3, "cohesive_energy_eV_per_atom": 4.85, "band_gap_eV": 0.0, "states_at_fermi_level_per_eV_per_atom": 0.45, "unenhanced_sommerfeld_coefficient_mJ_per_K2_per_mol_of_atoms": 1.06, "density_g_per_cm3": 9.39, "volume_Å3_per_atom": 15.1, "magnetic_order": "none", "dimensions_of_bonding": 3, "is_polar": false, "nearest_neighbours_Å": {"Rh–As": 2.4, "Rh–Ge": 2.53, "Mg–As": 2.97}, "neighbours": {"Mg": "6 As at 2.97 Å and 6 Rh at 3.03 Å [MgAs₆ trigonal prism]", "Rh1": "4 As at 2.52 Å, 1 Ge at 2.56 Å and 6 Rh (2 at 2.86 and 4 at 2.90 Å)", "Rh2": "2 As at 2.40 Å, 2 Ge at 2.53 Å, 6 Rh (4 at 2.90 and 2 at 3.06 Å) and 2 Mg at 3.03 Å", "Ge": "9 Rh (6 at 2.53 and 3 at 2.56 Å) [tricapped trigonal prism]", "As": "6 Rh (2 at 2.40 and 4 at 2.52 Å) and 2 Mg at 2.97 Å"}, "shortest_distances_of_other_pairs_Å": {"Mg–Mg": 3.61, "Ge–Ge": 3.61}, "lowest_mixture_of_other_formulas": [{"formula": "Rh2As", "space_group": "Fm-3m", "share_of_atoms": 0.384, "formation_energy_eV_per_atom": -0.525, "structure_is_from": "the Materials Project"}, {"formula": "Rh2GeAs", "space_group": "Pmc2_1", "share_of_atoms": 0.281, "formation_energy_eV_per_atom": -0.599, "structure_is_from": "OQMD"}, {"formula": "Mg4Rh7As6", "space_group": "Im-3m", "share_of_atoms": 0.211, "formation_energy_eV_per_atom": -0.699, "structure_is_from": "the Materials Project"}, {"formula": "Mg2Rh3Ge", "space_group": "P-3m1", "share_of_atoms": 0.124, "formation_energy_eV_per_atom": -0.659, "structure_is_from": "OQMD"}], "energy_above_that_mixture_meV_per_atom": 3}, "structure": {"cell": {"a": 7.287, "c": 3.612}, "sites": [["Mg", "1a", 0, 0, 0], ["Rh", "3j", 0.5358, 0.4642, 0], ["Rh", "3k", 0.1933, 0.8067, 0.5], ["Ge", "1c", "1/3", "2/3", 0], ["As", "3k", 0.8127, 0.1873, 0.5]], "relaxed_in": "r²SCAN", "before_relaxation": {"source": "a calculated one, made by putting other elements into a structure from the Materials Project or the Crystallography Open Database and relaxing it with the learned potential PET-OMat", "space_group": "P-6m2", "cell": {"a": 7.339, "c": 3.642}, "sites": [["Mg", "1a", 0, 0, 0], ["Rh", "3j", 0.535, 0.465, 0], ["Rh", "3k", 0.1921, 0.8079, 0.5], ["Ge", "1c", "1/3", "2/3", 0], ["As", "3k", 0.8118, 0.1882, 0.5]]}}, "notes_on_the_results": {"notes": ["Through its 6 As, Mg shares faces with 2 Mg, edges with 12 Rh, and corners with 12 Rh. Through its 4 As, Rh1 shares edges with 2 Mg and 4 Rh, and corners with 4 Mg and 12 Rh (Rh–As–Rh 72 to 134°). Through its 2 As, Rh2 shares edges with 2 Mg, and corners with 10 Rh (Rh–As–Rh 72 to 134°). That count leaves out Ge.", "The formation energy is relative to hcp Mg, fcc Rh, diamond Ge and black As (not its usual form).", "No lower state came from starting with parallel spins."]}, "run_times": {"relaxation_and_ground_state": ["The learned potential PET-MAD, first guess at the structure, which DFT may not use (11 atoms): 12 s on 4 vCPUs (AMD EPYC).", "r²SCAN single point, 5 runs (11 atoms): from 12 s (250 k-points, light settings) to 30 s (686 k-points) on 4 vCPUs (AMD EPYC), summing to 98 s.", "r²SCAN relaxation (11 atoms, 275 k-points, 5 steps): 13 s on 4 vCPUs (AMD EPYC).", "r²SCAN single point with band energies (11 atoms, 396 k-points, bands at 132 k-points): 14 s on 16 vCPUs (AMD EPYC).", "Together these used 12 vCPU-minutes."]}}